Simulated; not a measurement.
{"formula": "CaMg14CrO16", "space_group": "Pmmm", "property": "relaxed structure and formation energy", "method": {"name": "r²SCAN+U (U = 1 eV on Cr)", "program": "dft", "known_error": "On oxides and halides with a U in our tests, it missed measured formation enthalpies by 0.03 eV per atom and volumes by 1% on average. Its competing phases and elements may have used any of our builds. Put on one zero, their energies agreed within 0.13 meV per atom in nine of ten, but about one magnetic run in fifty ended in another state."}, "notes": ["A learned potential took the relaxation's first steps, and DFT finished it. No distortion of lower symmetry was looked for, except any that an order of spins or orbitals brings, so the crystal may be unstable against one.", "The hull is built from a list of measured and predicted phases of these elements, in the same method. Most of those were relaxed by a learned potential and then loosely by DFT, which in a few left the potential's cell as it was.", "The energies of the metals with a U, and of O₂, F₂ and Cl₂, each have a shift that is fitted to measured formation enthalpies.", "A label such as Mg1 counts that element's sites, in the structure's order.", "The formation energy is relative to fcc Ca, hcp Mg, Cr's fitted energy and O₂'s fitted energy.", "In our tests on oxides, the gap in r²SCAN with a U missed measured ones by 0.5 eV on average, and was about as often too wide as too narrow.", "r²SCAN+U can choose the wrong magnetic order, or give one to a crystal that really has none."], "caution": "Some of these results are doubtful; see the notes after them.", "structure": {"cell": {"a": 4.276, "b": 8.463, "c": 8.597}, "sites": [["Ca", "1a", 0, 0, 0], ["Mg", "1c", 0, 0, 0.5], ["Mg", "1g", 0, 0.5, 0.5], ["Mg", "2o", 0.5, 0.2553, 0], ["Mg", "2p", 0.5, 0.2507, 0.5], ["Mg", "2s", 0.5, 0, 0.2564], ["Mg", "2t", 0.5, 0.5, 0.2537], ["Mg", "4u", 0, 0.2538, 0.256], ["Cr", "1e", 0, 0.5, 0], ["O", "1b", 0.5, 0, 0], ["O", "1d", 0.5, 0, 0.5], ["O", "1f", 0.5, 0.5, 0], ["O", "1h", 0.5, 0.5, 0.5], ["O", "2m", 0, 0.2631, 0], ["O", "2n", 0, 0.2497, 0.5], ["O", "2q", 0, 0, 0.2632], ["O", "2r", 0, 0.5, 0.2652], ["O", "4v", 0.5, 0.2501, 0.2494]], "relaxed_in": "r²SCAN+U (U = 1 eV on Cr)", "before_relaxation": {"source": "a calculated one from the Materials Project", "space_group": "Pmmm", "cell": {"a": 4.33, "b": 8.574, "c": 8.695}, "sites": [["Ca", "1a", 0, 0, 0], ["Mg", "1c", 0, 0, 0.5], ["Mg", "1g", 0, 0.5, 0.5], ["Mg", "2o", 0.5, 0.2549, 0], ["Mg", "2p", 0.5, 0.2508, 0.5], ["Mg", "2s", 0.5, 0, 0.2564], ["Mg", "2t", 0.5, 0.5, 0.2537], ["Mg", "4u", 0, 0.2537, 0.2559], ["Cr", "1e", 0, 0.5, 0], ["O", "1b", 0.5, 0, 0], ["O", "1d", 0.5, 0, 0.5], ["O", "1f", 0.5, 0.5, 0], ["O", "1h", 0.5, 0.5, 0.5], ["O", "2m", 0, 0.262, 0], ["O", "2n", 0, 0.25, 0.5], ["O", "2q", 0, 0, 0.2631], ["O", "2r", 0, 0.5, 0.2648], ["O", "4v", 0.5, 0.2502, 0.2494]]}}, "values": {"formation_energy_eV_per_atom": -2.931, "energy_above_hull_meV_per_atom": 70, "band_gap_eV": 0.87, "density_g_per_cm3": 3.67, "volume_Å3_per_atom": 9.72, "magnetic_order": "ferromagnetic", "kind_of_order_is_decided_in_this_method": false, "net_moment_μB_per_formula_unit": 4.0, "dimensions_of_bonding": 3, "is_polar": false, "nearest_neighbours_Å": {"Cr–O": 2.01, "Mg–O": 2.02, "Ca–O": 2.14}, "neighbours": {"Ca": "6 O (2 at 2.14, 2 at 2.23 and 2 at 2.26 Å) [CaO₆ octahedron]", "Mg1 and Mg2": "6 O at 2.02 to 2.14 Å [MgO₆ octahedron]", "Mg3, Mg4, Mg5, Mg6 and Mg7": "6 O at 2.07 to 2.20 Å [MgO₆ octahedron, angles 87 to 94°]", "Cr": "6 O (2 at 2.01, 2 at 2.14 and 2 at 2.28 Å) [CrO₆ octahedron, uneven bonds]", "O1": "2 Ca at 2.14 Å and 4 Mg (2 at 2.16 and 2 at 2.20 Å)", "O2, O4, O6 and O9": "6 Mg at 2.09 to 2.15 Å", "O3": "4 Mg (2 at 2.07 and 2 at 2.18 Å) and 2 Cr at 2.14 Å", "O5": "1 Cr at 2.01 Å, 4 Mg (2 at 2.14 and 2 at 2.20 Å) and 1 Ca at 2.23 Å", "O7": "5 Mg (1 at 2.04, 2 at 2.14 and 2 at 2.15 Å) and 1 Ca at 2.26 Å", "O8": "5 Mg (1 at 2.02, 2 at 2.09 and 2 at 2.14 Å) and 1 Cr at 2.28 Å"}, "shortest_distances_of_other_pairs_Å": {"Mg–Mg": 2.96, "Mg–Cr": 2.98, "Ca–Mg": 3.04}, "lowest_mixture_of_other_formulas": [{"formula": "MgO", "space_group": "Fm-3m", "share_of_atoms": 0.875, "formation_energy_eV_per_atom": -3.047, "structure_is_from": "the Materials Project"}, {"formula": "CaCr2O4", "space_group": "Pnma", "share_of_atoms": 0.073, "formation_energy_eV_per_atom": -2.708, "structure_is_from": "the Materials Project"}, {"formula": "CaO", "space_group": "Fm-3m", "share_of_atoms": 0.042, "formation_energy_eV_per_atom": -3.293, "structure_is_from": "the Materials Project"}, {"formula": "Cr", "share_of_atoms": 0.01}], "energy_above_that_mixture_meV_per_atom": 70}, "notes_on_the_results": {"notes": ["Another state ties with parallel spins, which are shown by convention.", "Through its 6 O, Ca shares edges with 12 Mg, and corners with 2 Ca (Ca–O–Ca 180°), 2 Mg and 2 Cr. Through its 6 O, each Mg shares edges with 0 to 2 Ca, 8 to 12 Mg and 0 to 2 Cr, and corners with 0 to 2 Ca, 4 to 6 Mg (Mg–O–Mg 175 to 180°) and 0 to 2 Cr. Through its 6 O, Cr shares edges with 12 Mg, and corners with 2 Ca, 2 Mg and 2 Cr (Cr–O–Cr 180°).", "No other structure of this formula was found to lie lower.", "The lowest calculated mixture of competing phases rests on the fitted energy of Cr, with which that metal's compounds are usually off by 0.1 eV for each of its atoms, and seldom by over 0.3. Alloys and other metal-rich compounds of Cr are left out in r²SCAN+U, and one of them might lower the mixture.", "The magnetic order is undecided, since the lowest states are too close to rank with confidence.", "The gap depends on the order: in r²SCAN+U and on the same k-points, another state, with opposed spins and no net moment, has a gap that is 0.12 eV wider.", "Occupations of the d shells' natural orbitals, out of 1 for each spin, with U = 1 eV on Cr: Cr, majority 1.00, 0.99 × 2, 0.97, 0.25 and minority 0.17, 0.11, 0.07, 0.06, 0.05.", "The electrons with a U may settle in several states, and this is the lowest that a search found in this cell.", "Whether the band gap is direct is left open, since the calculated cell is nearly 16 copies of a smaller one, whose bands it folds together."]}, "run_times": {"relaxation_and_ground_state": ["The learned potential PET-OMat, first guess at the structure, which DFT may not use (32 atoms): 9 s on 4 vCPUs (AMD EPYC).", "r²SCAN+U single point, 7 runs (32 atoms, spin-polarised): from 22 s (32 k-points) to 2.7 min (192 k-points) on 4 vCPUs, summing to 6.9 min.", "r²SCAN+U single point (64 atoms, 80 k-points, spin-polarised): 4 s on one H100 GPU.", "r²SCAN+U search for the lowest filling of the orbitals, 2 runs (32 atoms, 8 k-points, spin-polarised, light settings): 11 to 18 s each on 4 vCPUs.", "r²SCAN+U relaxation (32 atoms, 72 k-points, spin-polarised, 6 steps): 48 s on 4 vCPUs (AMD EPYC 9R45).", "r²SCAN+U single point, 13 runs (spin-polarised, light settings): from 12 s (32 atoms, 72 k-points) to 44 s (128 atoms, 20 k-points) on 16 vCPUs (AMD EPYC), summing to 4.5 min.", "r²SCAN+U single point with band energies (32 atoms, 160 k-points, bands at 112 k-points, spin-polarised): 56 s on 16 vCPUs (Intel Xeon).", "r²SCAN+U single point with band energies (32 atoms, 160 k-points, bands at 15 k-points, spin-polarised): 42 s on 4 vCPUs (AMD EPYC 9R45).", "Together these used 2.1 vCPU-hours and 4 s of an H100."]}}